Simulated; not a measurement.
{"formula": "MgAg7Ga2Sn2", "space_group": "Cmmm", "property": "Mössbauer parameters", "of": {"nucleus": "119Sn"}, "method": {"name": "r²SCAN", "program": "dft", "known_error": "In our tests its isomer shifts missed 27 measured ones by 0.12 mm/s on average, and its splittings were typically a quarter off, and too large for tin(II)."}, "notes": ["The parameters are for atoms at rest. Velocities are for the γ ray of 23.87 keV. The splitting has the sign of eQVzz, for the excited level's tabulated quadrupole moment Q of −132 mb (Stone, IAEA, INDC(NDS)-0833, 2021).", "The isomer shift is against CaSnO₃ or SnO₂, from the density at the nucleus by a straight line that is fitted to the measured shifts of 27 sites. How well it ranks similar crystals hasn't been tested.", "Spin–orbit coupling is left out, which can move the gradients at and beside Sn. In our tests it moved some heavy elements' by next to nothing, and Bi's in Bi₂Se₃ by over half.", "The remaining notes are on the crystal's structure and ground state.", "r²SCAN puts grey tin, the reference for Sn, about 0.1 eV per atom too far below white tin, the metal (against the real difference in Mehl et al., arXiv:2010.07168). So a metal's formation energy can be about 0.1 eV too high for each Sn atom, as our fit to measured intermetallics also finds, with a wide scatter. That changes its energy above the hull only where elemental Sn is a competing phase."], "caution": "The crystal's structure or ground state is in some doubt; see the notes after the results.", "structure": {"cell": {"a": 5.863, "b": 5.896, "c": 13.215}, "sites": [["Mg", "2a", 0, 0, 0], ["Ag", "2b", 0.5, 0, 0], ["Ag", "4h", 0.2603, 0, 0.5], ["Ag", "8m", 0.25, 0.25, 0.1553], ["Ga", "4l", 0, 0.5, 0.3175], ["Sn", "4k", 0, 0, 0.3182]], "relaxed_in": "r²SCAN", "starting_structure": "a calculated one from the Alexandria database"}, "values": {"sites": {"Sn": {"isomer_shift_mm_per_s": 2.24, "quadrupole_splitting_mm_per_s": 0.31, "Vzz_1e21_V_per_m2": -3.65, "asymmetry": 0.28, "Vzz_axis": "along c"}}}, "ground_state": {"method": "r²SCAN", "program": "dft", "energy_above_hull_meV_per_atom": 82, "magnetic_order": "none"}, "notes_on_the_results": {"notes": ["At Sn, a coarser mesh of k-points changes the quadrupole splitting by 0.02 mm/s.", "By Löwdin's projections, Sn's valence shell holds 1.48 s and 2.84 p electrons, of which the p orbital along the axis of Vzz holds 1.11 electrons, and the two across it 0.86 each on average. These counts move charge from anions to cations, so they compare only between sites with like neighbours, and to about 0.03 electron. In our tests such counts followed large changes of a gradient, but not always those of about 10%. In a few test crystals an s electron was worth about +3.6 mm/s of shift, and a p electron −0.4.", "The remaining notes are on the crystal's structure and ground state.", "The crystal's relaxation moved far from the starting structure.", "The crystal's relaxation began in space group C2/m with 12 atoms in the primitive cell, and ended within 0.03 Å of the higher symmetry of space group Cmmm."]}, "run_times": {"this_property": ["r²SCAN single point with electric field gradients, 2 runs (12 atoms): 14 s (392 k-points) and 46 s (864 k-points) on 16 vCPUs (Intel Xeon).", "r²SCAN single point (12 atoms, 392 k-points): 32 s on 16 vCPUs (Intel Xeon).", "Together these used 25 vCPU-minutes."]}}